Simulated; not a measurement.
{"material": "amorphous SiO₂/largely crystalline HfO₂ with an oxide layer of 75% Rb and 25% Ta", "family": "dipole layers between amorphous silica and largely crystalline hafnia", "design": {"dopant": "Ta", "codopant": "Rb", "share": 75}, "added_cations_1e14_per_cm2": {"Rb": 5.44, "Ta": 1.81}, "method": "Learned potentials made this structure. NEP89 quenched the two films, and PET-MAD relaxed them, and then, with every mass set to 25 u, melted the middle of the stack at 5000 K, held it at 3200 K for 4.5 ps, cooled it to 1400 K in 9 ps and then to 100 K, and relaxed it. r²SCAN at 500 eV (PAW, Γ point, dipole correction) then relaxed it for up to 12 steps, towards 0.12 eV/Å. Atoms tagged 0 stayed where the potentials put them, and those tagged 2 moved as one body. The undoped stacks' and crystalline oxides' values were calculated beforehand in the DFT code, with the same PAW files. A threshold shift is the vacuum step of a blank, which is the same stack with a layer of HfO₂, less this stack's.", "check_against_measurements": "This method missed its check: for six elements, differences between mean shifts were 0.32 V off, where 0.25 was allowed and predicting no change gives 0.44. That supports a large change's direction, and not its size. The other quantities are unchecked. No measured shift was compared for Rb.", "limits": "There is no silicon channel, gate metal or fixed charge, and the layer was put at the interface by hand. The potentials have no explicit long-range electrostatics. PET-MAD's energies favour large dipoles more than r²SCAN's do, so it probably exaggerates differences between layers. The slab's free faces can set its gap. The melt's height is fixed by an assumed volume for each oxide, which the added thickness mostly repeats.", "note": "This is one small glass. Its step scatters from glass to glass by 0.6 to 1.2 V, depending on the layer, so only the mean of many is a prediction. A state's shares are as the DFT code divides it among the atoms, and another division would give other shares.", "zero_of_the_shifts": "The blank only adds HfO₂ to HfO₂, which should shift nothing, yet its vacuum step lies 0.26 ± 0.05 V from that of the stack with no layer, for an unknown cause. So the zero of these shifts is unsure by about that much, and those from the blank were mostly more negative than the measured ones.", "threshold_shift_of_all_cells_V": {"mean": -1.514, "standard_error": 0.102, "cells": 122, "mean_from_the_stack_with_no_layer": -1.242}, "r2SCAN": {"vacuum_step_hafnia_less_silica_eV": -0.544, "slab_gap_eV": 2.909, "highest_filled_state_shares": {"O": 0.95, "Si": 0.04, "Hf": 0.0, "Ta": 0.0, "Rb": 0.01}, "lowest_empty_state_shares": {"O": 0.69, "Si": 0.16, "Hf": 0.02, "Ta": 0.01, "Rb": 0.12}, "threshold_shift_V": -0.733, "largest_force_left_eV_per_angstrom": 0.059, "dopants": {"Rb": {"effective_coordination_number": 5.97, "oxygen_bond_angstrom": 2.953, "share_of_its_oxygens_on_Si": 0.6, "share_of_its_oxygens_on_Hf": 0.49}, "Ta": {"effective_coordination_number": 5.13, "oxygen_bond_angstrom": 1.942, "share_of_its_oxygens_on_Si": 0.18, "share_of_its_oxygens_on_Hf": 0.73}}, "Si_O_Si_bridges": 44, "oxygens_on_one_Si": 8, "O_O_bonds": 0}, "structure_from_the_learned_potentials": {"cell_angstrom": [10.5, 10.5, 30.0], "elements": "O O O O O O Si O Si Si Si O O O O O Si Si Si O O O O O O Si Si Si O O O Si O O O O Si O O O O Si O O O O Si Si O O Si Si O O Si O O O O O Si Si Si Si O O O Si O O O Si O O Hf O O Hf Hf Hf O O O Hf O O O O Hf O O O Hf O O Hf O O O O Hf O Hf O O Hf O O O O O O Hf Hf Hf O Hf Hf O O O Hf Hf O Hf O O O Hf O Hf O O O O O O O O Hf Hf O O Hf O O Ta Ta Rb Rb O O Rb Rb Rb Rb O O O O", "tags": "0100011001001011101011011001110111101000011011110111000011000001101010102222111211211221221221212221112212222111221111111222111212112121212222111111111111111111", "positions_angstrom": [[2.609, 7.785, 8.424], [9.289, 4.093, 13.574], [5.663, 5.964, 8.641], [4.306, 8.141, 6.475], [8.296, 1.01, 6.312], [8.989, 8.699, 11.587], [0.418, 4.147, 13.458], [8.242, 5.737, 7.636], [5.286, 4.387, 8.574], [1.598, 5.882, 11.306], [10.488, 8.053, 6.589], [6.395, 3.799, 7.565], [4.274, 8.154, 13.22], [2.153, 3.563, 5.855], [5.401, 3.785, 10.073], [1.228, 9.697, 9.696], [3.02, 7.156, 13.239], [8.825, 5.439, 6.149], [1.252, 8.114, 9.24], [3.838, 4.085, 7.912], [4.438, 1.319, 9.913], [6.33, 8.323, 14.882], [0.274, 1.742, 6.145], [0.9, 2.93, 12.461], [8.024, 0.516, 12.672], [6.728, 1.001, 6.642], [0.624, 3.317, 6.39], [6.523, 0.586, 12.124], [7.75, 7.028, 9.893], [9.725, 0.597, 10.822], [6.477, 1.127, 8.27], [5.588, 0.343, 9.334], [3.063, 6.34, 11.81], [6.476, 10.426, 10.624], [3.313, 2.858, 11.558], [6.797, 8.0, 7.659], [1.756, 3.003, 11.067], [1.538, 8.068, 6.071], [9.853, 0.628, 8.34], [2.889, 5.972, 6.4], [6.051, 10.086, 6.218], [5.784, 8.6, 13.414], [1.326, 1.797, 10.063], [4.785, 4.361, 5.495], [5.838, 2.07, 12.014], [1.744, 8.147, 13.278], [4.75, 2.571, 10.903], [0.316, 0.562, 9.646], [9.567, 6.902, 5.851], [1.608, 4.495, 10.452], [9.32, 10.207, 12.1], [7.96, 7.455, 11.437], [9.976, 4.324, 5.82], [4.895, 9.647, 8.54], [7.15, 6.618, 8.453], [6.222, 2.207, 5.658], [5.634, 10.218, 13.139], [0.991, 7.119, 10.476], [7.487, 4.775, 5.386], [0.604, 3.731, 7.944], [3.409, 4.463, 6.378], [5.507, 8.925, 7.221], [6.265, 3.812, 5.944], [8.482, 5.53, 13.658], [8.56, 8.072, 17.073], [0.049, 7.833, 8.241], [1.024, 4.213, 14.948], [2.859, 7.511, 6.84], [8.471, 6.086, 12.121], [9.984, 9.557, 6.24], [10.493, 10.227, 13.165], [9.77, 0.587, 6.733], [8.825, 3.481, 22.6], [1.832, 8.732, 22.607], [7.076, 10.146, 23.085], [3.576, 1.086, 24.614], [4.928, 7.049, 19.364], [1.756, 8.814, 20.315], [1.815, 3.128, 20.606], [5.327, 2.233, 24.188], [3.11, 6.131, 14.448], [5.221, 4.486, 18.949], [3.581, 8.777, 24.565], [10.475, 8.395, 17.396], [5.895, 9.82, 18.799], [1.829, 6.01, 22.797], [7.078, 6.337, 24.609], [0.262, 6.237, 17.323], [7.077, 4.896, 23.084], [1.828, 3.482, 22.602], [0.063, 4.714, 21.026], [5.331, 3.479, 22.601], [3.577, 10.145, 23.088], [7.006, 4.611, 20.893], [8.827, 8.73, 22.603], [6.839, 5.814, 19.221], [0.079, 6.336, 24.611], [5.326, 0.758, 22.799], [7.078, 1.087, 24.61], [6.84, 5.841, 17.2], [1.718, 5.921, 15.907], [9.228, 6.562, 14.684], [8.827, 2.234, 24.185], [3.579, 3.528, 24.559], [3.166, 5.675, 17.146], [1.83, 7.481, 24.189], [1.828, 0.76, 22.799], [0.077, 1.088, 24.612], [3.58, 6.335, 24.61], [3.445, 2.069, 20.407], [10.339, 9.925, 16.033], [0.07, 2.233, 20.379], [0.078, 10.147, 23.088], [3.578, 4.896, 23.083], [0.225, 5.75, 19.309], [2.026, 6.855, 19.871], [5.215, 3.056, 20.416], [7.557, 7.033, 15.824], [5.659, 1.891, 18.766], [1.464, 9.375, 18.452], [1.721, 4.316, 18.95], [5.328, 7.482, 24.185], [1.828, 2.233, 24.187], [0.077, 8.778, 24.563], [5.472, 8.731, 20.347], [3.553, 4.613, 20.955], [7.081, 10.004, 20.987], [8.828, 0.757, 22.797], [3.503, 5.612, 19.133], [5.326, 8.73, 22.6], [8.836, 8.898, 20.441], [10.125, 7.68, 19.473], [5.328, 6.008, 22.795], [8.831, 4.944, 19.077], [7.075, 8.779, 24.56], [0.122, 9.788, 21.022], [7.078, 3.53, 24.561], [8.699, 10.13, 18.935], [0.075, 3.529, 24.558], [0.078, 4.897, 23.084], [8.828, 7.482, 24.188], [8.829, 6.009, 22.797], [7.303, 7.506, 20.225], [8.816, 3.282, 20.418], [7.094, 2.045, 20.868], [7.063, 5.38, 14.382], [1.024, 9.463, 14.632], [7.131, 0.852, 19.315], [4.053, 9.352, 16.836], [8.757, 3.719, 16.481], [8.379, 2.224, 18.698], [6.619, 7.928, 12.2], [4.969, 4.107, 15.721], [9.091, 3.707, 9.605], [2.916, 10.386, 12.004], [0.564, 1.392, 17.785], [0.736, 5.528, 12.636], [3.591, 9.491, 20.786], [1.419, 7.949, 15.885], [2.394, 0.07, 14.84]]}, "structure_after_r2SCAN": {"cell_angstrom": [10.5, 10.5, 30.0], "elements": "O O O O O O Si O Si Si Si O O O O O Si Si Si O O O O O O Si Si Si O O O Si O O O O Si O O O O Si O O O O Si Si O O Si Si O O Si O O O O O Si Si Si Si O O O Si O O O Si O O Hf O O Hf Hf Hf O O O Hf O O O O Hf O O O Hf O O Hf O O O O Hf O Hf O O Hf O O O O O O Hf Hf Hf O Hf Hf O O O Hf Hf O Hf O O O Hf O Hf O O O O O O O O Hf Hf O O Hf O O Ta Ta Rb Rb O O Rb Rb Rb Rb O O O O", "tags": "0100011001001011101011011001110111101000011011110111000011000001101010102222111211211221221221212221112212222111221111111222111212112121212222111111111111111111", "positions_angstrom": [[2.609, 7.785, 8.424], [9.116, 3.905, 13.499], [5.663, 5.964, 8.641], [4.306, 8.141, 6.475], [8.296, 1.01, 6.312], [8.796, 8.561, 11.745], [0.237, 4.032, 13.388], [8.242, 5.737, 7.636], [5.286, 4.387, 8.574], [1.513, 5.814, 11.347], [10.488, 8.053, 6.589], [6.395, 3.799, 7.565], [4.077, 8.107, 13.333], [2.153, 3.563, 5.855], [5.365, 3.754, 10.075], [1.24, 9.656, 9.703], [2.888, 7.021, 13.397], [8.825, 5.439, 6.149], [1.256, 8.082, 9.251], [3.838, 4.085, 7.912], [4.396, 1.303, 9.888], [6.22, 8.078, 14.865], [0.274, 1.742, 6.145], [0.804, 2.842, 12.406], [7.944, 0.483, 12.677], [6.728, 1.001, 6.642], [0.624, 3.317, 6.39], [6.434, 0.504, 12.144], [7.724, 6.974, 9.917], [9.723, 0.37, 10.872], [6.477, 1.127, 8.27], [5.57, 0.345, 9.332], [2.946, 6.189, 11.979], [6.43, 10.393, 10.627], [3.249, 2.81, 11.55], [6.797, 8.0, 7.659], [1.698, 2.958, 11.042], [1.538, 8.068, 6.071], [9.853, 0.628, 8.34], [2.889, 5.972, 6.4], [6.051, 10.086, 6.218], [5.629, 8.463, 13.436], [1.251, 1.74, 10.072], [4.785, 4.361, 5.495], [5.733, 1.986, 12.041], [1.561, 7.943, 13.42], [4.695, 2.536, 10.9], [0.279, 0.481, 9.67], [9.567, 6.902, 5.851], [1.569, 4.455, 10.449], [9.209, 10.072, 12.178], [7.768, 7.333, 11.5], [9.976, 4.324, 5.82], [4.895, 9.647, 8.54], [7.15, 6.618, 8.453], [6.222, 2.207, 5.658], [5.569, 10.098, 13.161], [1.015, 7.084, 10.489], [7.487, 4.775, 5.386], [0.604, 3.731, 7.944], [3.409, 4.463, 6.378], [5.507, 8.925, 7.221], [6.265, 3.812, 5.944], [8.227, 5.286, 13.688], [8.273, 7.545, 17.198], [0.049, 7.833, 8.241], [0.867, 4.037, 14.862], [2.859, 7.511, 6.84], [8.191, 5.938, 12.186], [9.984, 9.557, 6.24], [10.307, 10.038, 13.328], [9.77, 0.587, 6.733], [8.527, 2.825, 22.736], [1.534, 8.076, 22.743], [6.778, 9.489, 23.222], [3.278, 0.43, 24.75], [4.649, 6.42, 19.521], [1.464, 8.194, 20.471], [1.512, 2.538, 20.734], [5.029, 1.577, 24.324], [3.014, 6.011, 14.618], [4.94, 3.866, 19.05], [3.283, 8.121, 24.701], [10.184, 7.871, 17.535], [5.646, 9.18, 18.94], [1.531, 5.354, 22.934], [6.78, 5.68, 24.746], [0.074, 5.74, 17.411], [6.779, 4.239, 23.22], [1.53, 2.826, 22.739], [-0.231, 4.133, 21.134], [5.032, 2.823, 22.737], [3.279, 9.489, 23.225], [6.714, 3.992, 20.999], [8.529, 8.074, 22.74], [6.547, 5.215, 19.314], [-0.219, 5.68, 24.748], [5.028, 0.102, 22.936], [6.78, 0.431, 24.746], [6.558, 5.369, 17.281], [1.575, 5.584, 16.001], [8.929, 6.293, 14.764], [8.528, 1.577, 24.321], [3.281, 2.872, 24.695], [2.943, 5.152, 17.265], [1.532, 6.825, 24.326], [1.53, 0.104, 22.935], [-0.221, 0.432, 24.748], [3.281, 5.678, 24.746], [3.136, 1.469, 20.523], [9.983, 9.441, 16.186], [-0.236, 1.646, 20.519], [-0.22, 9.491, 23.224], [3.28, 4.239, 23.22], [-0.057, 5.157, 19.398], [1.743, 6.247, 19.997], [4.913, 2.446, 20.547], [7.224, 6.637, 15.905], [5.345, 1.249, 18.914], [1.164, 8.821, 18.62], [1.437, 3.726, 19.055], [5.03, 6.826, 24.322], [1.53, 1.577, 24.324], [-0.221, 8.122, 24.699], [5.199, 8.099, 20.491], [3.267, 3.991, 21.077], [6.793, 9.386, 21.121], [8.529, 0.101, 22.933], [3.221, 5.003, 19.264], [5.028, 8.074, 22.737], [8.546, 8.285, 20.579], [9.833, 7.08, 19.581], [5.03, 5.351, 22.931], [8.549, 4.357, 19.161], [6.777, 8.123, 24.696], [-0.176, 9.152, 21.165], [6.78, 2.873, 24.698], [8.433, 9.547, 19.084], [-0.223, 2.873, 24.695], [-0.221, 4.241, 23.221], [8.53, 6.826, 24.325], [8.53, 5.353, 22.934], [7.024, 6.885, 20.343], [8.513, 2.697, 20.54], [6.808, 1.421, 21.007], [6.824, 5.021, 14.415], [0.735, 9.14, 14.812], [6.847, 0.245, 19.458], [3.694, 9.116, 17.116], [8.557, 3.292, 16.52], [8.053, 1.659, 18.809], [6.361, 7.798, 12.144], [4.806, 3.651, 15.896], [9.135, 3.781, 9.614], [2.702, 10.422, 12.33], [0.196, 0.841, 17.963], [0.511, 5.427, 12.57], [3.304, 8.848, 20.913], [1.16, 7.576, 16.013], [2.043, -0.212, 15.154]]}, "run_times": ["melt and quench of 2 cells with the learned potential PET-MAD, 64 runs (160 atoms): 2,483 to 6,581 s each on 4 vCPUs (AMD EPYC, Intel Xeon).", "r²SCAN relaxation, 122 runs (160 atoms): 119 to 1,539 s each on 16 vCPUs (AMD EPYC, Intel Xeon).", "HSE06 single point, 3 runs (160 atoms): 380 to 467 s each on 16 vCPUs (AMD EPYC)."]}